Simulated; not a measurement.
{"formula": "Ca3In2Ga4", "space_group": "P3m1", "property": "relaxed structure and formation energy", "method": {"name": "r²SCAN", "program": "dft", "known_error": "On alloys and other crystals with few anions or none in our tests, it missed measured formation enthalpies by 0.05 eV per atom and volumes by 1.5% on average. Its competing phases and elements may have used any of our builds. Put on one zero, their energies agreed within 0.13 meV per atom in nine of ten, but about one magnetic run in fifty ended in another state."}, "notes": ["A learned potential took the relaxation's first steps, and DFT finished it. No distortion of lower symmetry was looked for, except any that an order of spins or orbitals brings, so the crystal may be unstable against one.", "The hull is built from a list of measured and predicted phases of these elements, in the same method. Most of those were relaxed by a learned potential and then loosely by DFT, which in a few left the potential's cell as it was.", "The states at the Fermi level are averaged over about 0.1 eV.", "A label such as Ca1 counts that element's sites, in the structure's order.", "The formation energy is relative to fcc Ca, tetragonal In and α-Ga.", "Our list of phases has no other structure of this formula, so none was compared.", "The relaxed crystal is itself among the listed phases, one from the Materials Project."], "values": {"formation_energy_eV_per_atom": -0.564, "energy_above_hull_meV_per_atom": 35, "cohesive_energy_eV_per_atom": 3.05, "band_gap_eV": 0.0, "states_at_fermi_level_per_eV_per_atom": 0.13, "unenhanced_sommerfeld_coefficient_mJ_per_K2_per_mol_of_atoms": 0.3, "density_g_per_cm3": 5.03, "volume_Å3_per_atom": 23.08, "magnetic_order": "none", "dimensions_of_bonding": 3, "is_polar": true, "nearest_neighbours_Å": {"Ga–Ga": 2.75, "In–Ga": 2.77, "In–In": 2.8, "Ca–Ga": 3.02}, "neighbours": {"Ca1 and Ca6": "6 Ga (3 at 3.05 and 3 at 3.43 Å), 6 In (3 at 3.11 and 3 at 3.61 Å) and 1 Ca at 3.62 Å", "Ca2 and Ca4": "9 Ga (3 at 3.04 and 6 at 3.42 to 3.57 Å), 3 In at 3.13 Å and 2 Ca at 3.61 to 3.80 Å", "Ca3 and Ca5": "9 Ga (6 at 3.02 to 3.05 and 3 at 3.42 to 3.43 Å), 3 In at 3.43 Å and 2 Ca at 3.61 to 3.80 Å", "In1 and In2": "4 Ga at 2.77 to 3.10 Å and 6 Ca at 3.13 to 3.43 Å", "In3 and In4": "3 In at 2.80 Å, 1 Ga at 3.06 to 3.07 Å and 6 Ca (3 at 3.11 and 3 at 3.61 Å)", "Ga1, Ga2, Ga3 and Ga4": "3 Ga at 2.75 Å, 6 Ca (3 at 3.04 to 3.05 and 3 at 3.42 to 3.43 Å) and 1 In at 3.06 to 3.10 Å", "Ga5 and Ga7": "3 In at 2.77 Å, 1 Ga at 2.89 to 2.90 Å and 6 Ca (3 at 3.02 to 3.03 and 3 at 3.57 Å)", "Ga6 and Ga8": "4 Ga at 2.75 to 2.90 Å and 6 Ca (3 at 3.04 to 3.05 and 3 at 3.42 to 3.43 Å)"}, "lowest_mixture_of_other_formulas": [{"formula": "CaGa2", "space_group": "P6_3/mmc", "share_of_atoms": 0.667, "formation_energy_eV_per_atom": -0.601, "structure_is_from": "the Materials Project"}, {"formula": "CaIn2", "space_group": "P6_3/mmc", "share_of_atoms": 0.333, "formation_energy_eV_per_atom": -0.594, "structure_is_from": "the Materials Project"}], "energy_above_that_mixture_meV_per_atom": 35}, "structure": {"cell": {"a": 4.621, "c": 22.464}, "sites": [["Ca", "1a", 0, 0, 0], ["Ca", "1a", 0, 0, 0.1613], ["Ca", "1a", 0, 0, 0.3302], ["Ca", "1a", 0, 0, 0.4907], ["Ca", "1a", 0, 0, 0.6599], ["Ca", "1a", 0, 0, 0.8209], ["In", "1b", "1/3", "2/3", 0.2339], ["In", "1b", "1/3", "2/3", 0.5637], ["In", "1b", "1/3", "2/3", 0.8917], ["In", "1c", "2/3", "1/3", 0.9292], ["Ga", "1b", "1/3", "2/3", 0.096], ["Ga", "1b", "1/3", "2/3", 0.4259], ["Ga", "1b", "1/3", "2/3", 0.7554], ["Ga", "1c", "2/3", "1/3", 0.066], ["Ga", "1c", "2/3", "1/3", 0.2666], ["Ga", "1c", "2/3", "1/3", 0.3957], ["Ga", "1c", "2/3", "1/3", 0.5965], ["Ga", "1c", "2/3", "1/3", 0.7252]], "relaxed_in": "r²SCAN", "before_relaxation": {"source": "a calculated one from the Materials Project", "space_group": "P3m1", "cell": {"a": 4.678, "c": 22.731}, "sites": [["Ca", "1a", 0, 0, 0], ["Ca", "1a", 0, 0, 0.1591], ["Ca", "1a", 0, 0, 0.3294], ["Ca", "1a", 0, 0, 0.4915], ["Ca", "1a", 0, 0, 0.6627], ["Ca", "1a", 0, 0, 0.8233], ["In", "1b", "1/3", "2/3", 0.2319], ["In", "1b", "1/3", "2/3", 0.5649], ["In", "1b", "1/3", "2/3", 0.8936], ["In", "1c", "2/3", "1/3", 0.93], ["Ga", "1b", "1/3", "2/3", 0.0931], ["Ga", "1b", "1/3", "2/3", 0.4258], ["Ga", "1b", "1/3", "2/3", 0.7582], ["Ga", "1c", "2/3", "1/3", 0.065], ["Ga", "1c", "2/3", "1/3", 0.2643], ["Ga", "1c", "2/3", "1/3", 0.3963], ["Ga", "1c", "2/3", "1/3", 0.5974], ["Ga", "1c", "2/3", "1/3", 0.7295]]}}, "notes_on_the_results": {"notes": ["No moments survive from a start with parallel spins.", "It has no gap, as the valence and conduction bands overlap, by at least 0.54 eV."]}, "run_times": {"relaxation_and_ground_state": ["The learned potential PET-MAD, first guess at the structure, which DFT may not use (18 atoms): 14 s on 4 vCPUs (Intel Xeon).", "r²SCAN single point, 2 runs (18 atoms): 30 s (144 k-points, light settings) and 58 s (25 k-points, spin-polarised) on 4 vCPUs (Intel Xeon).", "r²SCAN single point, 2 runs (18 atoms): 23 s (144 k-points, spin-polarised, light settings) and 43 s (324 k-points) on 16 vCPUs (Intel Xeon).", "r²SCAN relaxation (18 atoms, 144 k-points, 5 steps): 25 s on 16 vCPUs (Intel Xeon).", "r²SCAN single point with band energies, 3 runs (18 atoms, 144 k-points): from 20 s (bands at 20 k-points) to 2.3 min (bands at 259 k-points) on 16 vCPUs (Intel Xeon), summing to 3.4 min.", "Together these used 85 vCPU-minutes."]}}